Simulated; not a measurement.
{"formula": "ScNiIn2", "space_group": "I4/mmm", "property": "plasma frequency and Fermi velocity", "method": {"name": "r²SCAN", "program": "The DFT code and BoltzTraP2 26.3.1", "known_error": "In our tests on 28 metals, its plasma frequencies missed the measured ones by 13% in the median and were mostly too high, most of all in the magnets Fe and FeSn, at 1.7 and 2.6 times the measured."}, "notes": ["BoltzTraP2 interpolated the bands from 840 irreducible k-points. The sums over the Fermi surface are at 300 K, without spin–orbit coupling. The plasma frequency is Drude's, unscreened. All electrons are taken to have one mean free path λ, which isn't calculated. Correlations that make electrons heavier are left out."], "caution": "The crystal's structure or ground state is in some doubt; see the notes after the results.", "structure": {"cell": {"a": 4.401, "c": 15.624}, "sites": [["Sc", "4e", 0, 0, 0.1435], ["Ni", "4d", 0, 0.5, 0.25], ["In", "4c", 0, 0.5, 0], ["In", "4e", 0, 0, 0.3439]], "relaxed_in": "r²SCAN", "starting_structure": "a calculated one from the Alexandria database"}, "values": {"plasma_frequency_eV": 4.56, "rms_fermi_velocity_1e5_m_per_s": 4.81, "resistivity_times_mean_free_path_1e-16_ohm_m2": 12.3, "lowest_plasma_frequency_eV": 4.46, "highest_plasma_frequency_eV": 4.76, "resistivity_times_mean_free_path_along_best_axis_1e-16_ohm_m2": 12.3, "resistivity_times_mean_free_path_along_worst_axis_1e-16_ohm_m2": 12.5}, "ground_state": {"method": "r²SCAN", "program": "dft", "energy_above_hull_meV_per_atom": 46, "magnetic_order": "none"}, "notes_on_the_results": {"notes": ["The plasma frequency is 4.46 eV in the ab plane and 4.76 along c, with a root mean square of 4.56. On their own k-mesh, these sums have 0.65 states per eV and atom at the Fermi level.", "The resistivity times λ is 12.3 × 10⁻¹⁶ Ω m² in the ab plane and 12.5 along c, with a harmonic mean of 12.3.", "The remaining notes are on the crystal's structure and ground state.", "Another structure of this formula, one built by analogy with a form of YNiIn₂, in space group Cmcm, lies 32 meV per atom below the crystal."]}, "run_times": {"this_property": ["r²SCAN single point with band energies (8 atoms, 400 k-points, bands at 60 k-points): 13 s on 4 vCPUs (AMD EPYC).", "r²SCAN single point with band energies, 6 runs (8 atoms, 400 k-points): from 6 s (bands at 161 k-points) to 40 s (bands at 320 k-points) on 16 vCPUs, summing to 1.8 min.", "BoltzTraP2, band interpolation and Boltzmann transport, 4 runs (8 atoms, 7 bands): from 6 s (60 irreducible k-points) to 12 s (840 irreducible k-points) on 4 vCPUs (AMD EPYC), summing to 32 s.", "Together these used 31 vCPU-minutes."]}}